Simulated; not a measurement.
{"formula": "K4Pu3SbTe8", "space_group": "R-3m", "property": "orbital make-up of the electronic states", "method": {"name": "r²SCAN+rVV10, with Löwdin's projections of the states", "program": "our DFT code", "known_error": "In our tests on 61 crystals, our DFT code and VASP agreed within 0.05 eV on a centre and 1 point on a share nine times in ten, but another choice of orbitals often changes a share by 10 to 60% of itself, and typically moves a centre by 0.1 eV, or by 0.3 for an early metal's d and 0.7 for a metal's p."}, "notes": ["Our DFT code projects the states on free atoms' orbitals, made orthogonal by Löwdin's method, and our own script averages over energy, so counts and shares are approximate.", "A shell's centre is the mean energy of the middle 80% of its filled states, over all its element's atoms, and its marks are the means around their 10% and 90% points. Its count includes its share of the bonds, so a formally empty shell has one too.", "Energies are from the valence-band top, and states are counted down to −12 eV, or −17 for K 3p, Pu 6d, Sb 5s, Sb 5p, Te 5s and Te 5p. A shell may have gaps between its marks, so its centre is a mean and needn't be a level. Weight in a distant band can pull a mark far out, and the centre too.", "In reality the 5f states of Pu are much changed by spin–orbit coupling and by correlation, which are left out, so their figures are only a rough guide.", "The shares of the highest filled and the lowest empty state are means over any states that are degenerate with them. Those within 0.3 eV can differ, since a flatter band nearby can outweigh that state.", "The rest of the states lies in shells that aren't named, such as most elements' outer s, or in no orbital, as between the atoms. Most metals' empty p shells aren't projected on, so their neighbours' counts and shares take in part of that weight.", "The d shell of Pu is wide enough to take in part of the neighbours' states, so its weight in the filled states can be too high.", "These states are calculated without spin–orbit coupling, which would split Sb 5p and Te 5p.", "The remaining notes are on the crystal's structure and ground state.", "A partly filled 5f shell has several states in r²SCAN, and a calculation can end in one that is up to 0.1 eV per atom above the lowest, with another gap and another ranking of the magnetic orders.", "With moments on an open 5f shell, the gap in r²SCAN+rVV10 was typically one to two thirds of HSE06's in our tests, both without spin–orbit coupling, which may narrow them.", "With spin–orbit coupling a gap in r²SCAN+rVV10 is usually too narrow, so it needn't be nearer the real one than the gap without.", "r²SCAN+rVV10 can choose the wrong magnetic order, or give one to a crystal that really has none."], "caution": "The crystal's structure or ground state is in some doubt; see the notes after the results.", "values": {"filled_shells": {"K 3p": {"electrons_per_atom": 6.0, "centre_eV": -13.97, "lower_mark_eV": -14.2, "upper_mark_eV": -13.9}, "Pu 6d": {"electrons_per_atom": 2.1, "centre_eV": null, "lower_mark_eV": null, "upper_mark_eV": -1.2}, "Pu 5f": {"electrons_per_atom": 5.4, "centre_eV": -0.6, "lower_mark_eV": -1.5, "upper_mark_eV": -0.1}, "Sb 5s": {"electrons_per_atom": 2.0, "centre_eV": -8.43, "lower_mark_eV": -11.5, "upper_mark_eV": -1.1}, "Sb 5p": {"electrons_per_atom": 2.5, "centre_eV": null, "lower_mark_eV": null, "upper_mark_eV": -2.3}, "Te 5s": {"electrons_per_atom": 1.7, "centre_eV": -10.32, "lower_mark_eV": -10.9, "upper_mark_eV": -9.1}, "Te 5p": {"electrons_per_atom": 4.6, "centre_eV": -1.82, "lower_mark_eV": -3.3, "upper_mark_eV": -0.8}}, "shares_within_0.3_eV_of_the_valence_band_top_percent": {"Pu 5f": 87, "Te 5p": 10, "Pu 6d": 1, "Sb 5s": 1, "Sb 5p": 1, "the rest": 1}, "shares_within_0.3_eV_of_the_conduction_band_bottom_percent": {"Pu 5f": 85, "Te 5p": 9, "Pu 6d": 3, "the rest": 2}, "shares_of_the_highest_filled_state_percent": {"Pu 5f": 61, "Te 5p": 31, "Sb 5s": 4, "Pu 6d": 3, "the rest": 2}, "shares_of_the_lowest_empty_state_percent": {"Pu 5f": 91, "Te 5p": 4, "Pu 6d": 3, "the rest": 2}, "other_spins_edge_below_the_valence_band_top_eV": 0.48, "other_spins_edge_above_the_conduction_band_bottom_eV": 0.59, "top_and_bottom_have_opposite_spins": false}, "structure": {"cell": {"a": 9.124, "c": 24.129}, "sites": [["K", "3a", 0, 0, 0], ["K", "9e", 0.5, 0, 0], ["Pu", "9d", 0.5, 0, 0.5], ["Sb", "3b", 0, 0, 0.5], ["Te", "6c", 0, 0, 0.2385], ["Te", "18h", 0.1643, 0.8357, 0.5705]], "relaxed_in": "r²SCAN+rVV10", "starting_structure": "a calculated one from the Alexandria database"}, "ground_state": {"method": "r²SCAN+rVV10", "program": "our DFT code", "energy_above_hull_meV_per_atom": 0, "magnetic_order": "ferromagnetic", "kind_of_order_is_decided_in_this_method": false}, "notes_on_the_results": {"notes": ["Part of Pu 6d lies far down, among the s bands, which pull its lower mark down to −10.4 eV, and can pull its centre too, which comes out at −3.37 eV, so neither is given as a value.", "Part of Sb 5p lies far down, among the s bands, which pull its lower mark down to −8.3 eV, and can pull its centre too, which comes out at −3.66 eV, so neither is given as a value.", "The highest energy at which K 3p holds most of the states is −13.85 eV, and the next band begins 2.20 eV above that.", "The remaining notes are on the crystal's structure and ground state.", "The ground state's moments on plutonium are the spins alone, without the orbital moments that spin–orbit coupling brings. The real moments on plutonium, and their order, may be quite different, or they may vanish.", "The magnetic order is undecided, since the lowest states are too close to rank with confidence."]}, "run_times": {"this_property": ["Our DFT code, r²SCAN+rVV10 single point with density of states (16 atoms, 4×4×4 k-mesh, 8×8×8 k-mesh for the density of states, spin-polarised): 2.2 min on 16 vCPUs (Intel Xeon)."]}}